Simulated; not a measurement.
{"formula": "Y3In3TiTe8", "space_group": "R-3m", "property": "band gap", "method": {"name": "HSE06, without phonons or spin–orbit coupling", "program": "dft", "known_error": "In our tests HSE06 left no gap in two magnets that are measured to have one of about 1 eV or more."}, "notes": ["The calculation keeps the crystal's symmetry, so it could miss a gap that needs orbitals or charges to order, or atoms to pair.", "The remaining notes are on the crystal's structure and ground state.", "r²SCAN+rVV10 can give a metal moments that are too large, or that the real one lacks, and can choose the wrong order."], "caution": "Some of these results are doubtful; see the notes after them.", "values": {"band_gap_eV": 0.0, "sizes_of_the_largest_moments_within_atomic_spheres_μB": {"Ti": 0.88}}, "structure": {"cell": {"a": 8.545, "c": 23.567}, "sites": [["Y", "9d", 0.5, 0, 0.5], ["In", "9e", 0.5, 0, 0], ["Ti", "3b", 0, 0, 0.5], ["Te", "6c", 0, 0, 0.2431], ["Te", "18h", 0.1556, 0.8444, 0.5722]], "relaxed_in": "r²SCAN+rVV10", "starting_structure": "a calculated one from the Alexandria database"}, "ground_state": {"method": "r²SCAN+rVV10", "program": "dft", "energy_above_hull_meV_per_atom": 60, "band_gap_eV": 0.0, "band_gap_with_spin_orbit_eV": 0.0, "magnetic_order": "ferromagnetic", "kind_of_order_is_decided_in_this_method": false}, "notes_on_the_results": {"notes": ["Neither spin has a gap at the Fermi level in HSE06.", "HSE06's run for the gap ends with other moments than the ground state's: the net moment per formula unit goes from 0.22 to 0.75 μB and the moment on one Ti goes from 0.02 to 0.78 μB.", "The remaining notes are on the crystal's structure and ground state.", "The magnetic order is undecided, since the lowest states are too close to rank with confidence.", "In its magnetic order, a distortion shifts atoms by up to 0.02 Å, which is averaged out in the structure that is given."]}, "run_times": {"this_property": ["HSE06 single point with band energies, 2 runs (30 atoms, 8 k-points, bands at 7 k-points, spin-polarised): 3.8 to 4.6 min each on 32 vCPUs (AMD EPYC).", "PBEsol+U single point, 6 runs (30 atoms, 4 k-points, spin-polarised): 32 to 69 s each on 4 vCPUs (AMD EPYC), summing to 5.0 min.", "PBEsol+U search for the lowest filling of the orbitals (30 atoms, 4 k-points, spin-polarised, light settings): 4.2 min on 16 vCPUs (AMD EPYC).", "Together these used 5.9 vCPU-hours."]}}